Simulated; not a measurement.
{"formula": "Pt12Cu3Al", "space_group": "P4/mmm", "property": "relaxed structure and formation energy", "method": {"name": "r²SCAN", "program": "our DFT code", "known_error": "On alloys and other crystals with few anions or none in our tests, it missed measured formation enthalpies by 0.05 eV per atom and volumes by 1.5% on average. Its competing phases and elements may have used any of our builds. Put on one zero, their energies agreed within 0.13 meV per atom in nine of ten, but about one magnetic run in fifty ended in another state."}, "notes": ["A learned potential took the relaxation's first steps, and DFT finished it. No distortion of lower symmetry was looked for, except any that an order of spins or orbitals brings, so the crystal may be unstable against one.", "The values with spin–orbit coupling rest on a further run, with no atom moved. All the others leave it out. In our tests on six compounds, our DFT code and VASP differed by 0.01 eV per atom on average in the coupling's effect on the formation energy.", "The hull is built from a list of measured and predicted phases of these elements, in the same method. Most of those were relaxed by a learned potential and then loosely by DFT, which in a few left the potential's cell as it was.", "In our tests the cohesive energies of 22 transition metals missed by 0.4 eV per atom on average, and a compound carries its elements' errors in proportion.", "The states at the Fermi level are averaged over about 0.1 eV.", "A label such as Pt1 counts that element's sites, in the structure's order.", "The formation energy is relative to fcc Pt, fcc Cu and fcc Al.", "Our list of phases has no other structure of this formula, so none was compared."], "structure": {"cell": {"a": 3.872, "c": 15.476}, "sites": [["Pt", "1a", 0, 0, 0], ["Pt", "1b", 0, 0, 0.5], ["Pt", "2g", 0, 0, 0.2497], ["Pt", "4i", 0, 0.5, 0.1246], ["Pt", "4i", 0, 0.5, 0.375], ["Cu", "1c", 0.5, 0.5, 0], ["Cu", "2h", 0.5, 0.5, 0.2486], ["Al", "1d", 0.5, 0.5, 0.5]], "relaxed_in": "r²SCAN", "before_relaxation": {"source": "a calculated one from the Alexandria database", "space_group": "P4/mmm", "cell": {"a": 3.906, "c": 15.645}, "sites": [["Pt", "1a", 0, 0, 0], ["Pt", "1b", 0, 0, 0.5], ["Pt", "2g", 0, 0, 0.25], ["Pt", "4i", 0, 0.5, 0.1248], ["Pt", "4i", 0, 0.5, 0.3753], ["Cu", "1c", 0.5, 0.5, 0], ["Cu", "2h", 0.5, 0.5, 0.249], ["Al", "1d", 0.5, 0.5, 0.5]]}}, "values": {"formation_energy_eV_per_atom": -0.278, "energy_above_hull_meV_per_atom": 12, "cohesive_energy_eV_per_atom": 5.49, "band_gap_eV": 0.0, "states_at_fermi_level_per_eV_per_atom": 0.8, "unenhanced_sommerfeld_coefficient_mJ_per_K2_per_mol_of_atoms": 1.89, "density_g_per_cm3": 18.31, "volume_Å3_per_atom": 14.5, "magnetic_order": "none", "formation_energy_with_spin_orbit_eV_per_atom": -0.26, "band_gap_with_spin_orbit_eV": 0.0, "states_at_fermi_level_with_spin_orbit_per_eV_per_atom": 0.83, "dimensions_of_bonding": 3, "is_polar": false, "nearest_neighbours_Å": {"Pt–Cu": 2.73, "Pt–Pt": 2.73, "Pt–Al": 2.74}, "neighbours": {"Pt1, Pt3 and Pt4": "8 Pt at 2.73 to 2.74 Å and 4 Cu at 2.73 to 2.74 Å [cuboctahedron]", "Pt2": "8 Pt at 2.74 Å and 4 Al at 2.74 Å [cuboctahedron]", "Pt5": "8 Pt at 2.74 Å, 2 Al at 2.74 Å and 2 Cu at 2.75 Å [cuboctahedron]", "Cu1 and Cu2": "12 Pt at 2.73 to 2.75 Å [cuboctahedron]", "Al": "12 Pt at 2.74 Å [cuboctahedron]"}, "shortest_distances_of_other_pairs_Å": {"Cu–Cu": 3.85, "Al–Al": 3.87, "Cu–Al": 3.89}, "lowest_mixture_of_other_formulas": [{"formula": "Pt3Cu", "space_group": "Cmmm", "share_of_atoms": 0.75, "formation_energy_eV_per_atom": -0.141, "structure_is_from": "Alexandria"}, {"formula": "Pt3Al", "space_group": "P4/mbm", "share_of_atoms": 0.25, "formation_energy_eV_per_atom": -0.736, "structure_is_from": "the Materials Project"}], "energy_above_that_mixture_meV_per_atom": 12}, "notes_on_the_results": {"notes": ["The relaxed crystal is itself among the listed phases, one from Alexandria.", "No lower state came from starting with parallel or opposed spins."]}, "run_times": {"relaxation_and_ground_state": ["The learned potential PET-MAD, first guess at the structure, which DFT may not use (16 atoms): 12 s on 4 vCPUs (AMD EPYC).", "Our DFT code, r²SCAN single point, 2 runs (16 atoms): 21 s (243 k-points, light settings) and 23 s (36 k-points, spin-polarised) on 4 vCPUs (Intel Xeon).", "Our DFT code, r²SCAN single point, 13 runs (16 atoms): from 7 s (243 k-points, spin-polarised, light settings) to 56 s (864 k-points) on 16 vCPUs, summing to 4.1 min.", "Our DFT code, r²SCAN relaxation (16 atoms, 196 k-points, 4 steps): 12 s on 16 vCPUs (Intel Xeon).", "Our DFT code, r²SCAN single point with band energies (16 atoms, 196 k-points, bands at 111 k-points): 21 s on 16 vCPUs (Intel Xeon).", "Our DFT code, r²SCAN single point with density of states (16 atoms, 98 k-points, 784-point k-mesh for the density of states): 9 s on 16 vCPUs (AMD EPYC).", "Our DFT code, r²SCAN+SOC single point with density of states (16 atoms, 98 k-points, 784-point k-mesh for the density of states): 30 s on 16 vCPUs (AMD EPYC).", "Together these used 88 vCPU-minutes."]}}